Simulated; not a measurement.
{"formula": "Cs2CdFe(CN)6", "space_group": "Fm-3m", "property": "lattice thermal conductivity", "of": {"temperature_K": 300}, "method": {"name": "harmonic phonons by finite displacements in r²SCAN", "program": "Our DFT code for the forces and phonopy 4.13 for the interpolation, with our own scripts for the force constants and sums", "known_error": "In our tests of r²SCAN, 11 of 136 crystals with a measured structure had an imaginary mode, and in 7 crystals whose lowest mode was at 20i to 73i cm⁻¹, VASP's lay within 9 cm⁻¹ of it."}, "notes": ["The remaining notes are on the crystal's structure and ground state.", "The gap in r²SCAN is typically 20 to 30% too narrow, by our tests."], "caution": "Some of these results are doubtful; see the notes after them.", "structure": {"cell": {"a": 10.711}, "sites": [["Cs", "8c", 0.25, 0.25, 0.25], ["Cd", "4a", 0, 0, 0], ["Fe", "4b", 0.5, 0.5, 0.5], ["C", "24e", 0.325, 0, 0], ["N", "24e", 0.216, 0, 0]], "relaxed_in": "r²SCAN", "starting_structure": "a calculated one from the Materials Project"}, "values": {"conductivity_W_per_m_K": null}, "ground_state": {"method": "r²SCAN", "program": "our DFT code", "energy_above_hull_meV_per_atom": 12, "magnetic_order": "none"}, "notes_on_the_results": {"notes": ["No conductivity was calculated, since the Boltzmann equation needs every phonon to be real.", "There are imaginary modes at 3 of the 6 wavevectors that were calculated. The lowest calculated mode is 57i cm⁻¹ at Γ. It has 78% of its kinetic energy on N and 22% on C. N moves furthest. So the crystal would distort at 0 K, unless zero-point motion prevents it. Heat can make such a structure stable, which harmonic phonons can't show."]}, "run_times": {"this_property": ["Our DFT code, r²SCAN single point (16 atoms, 4×4×4 k-mesh): 11 s on 4 vCPUs (AMD EPYC).", "Our DFT code, r²SCAN single point, 36 runs: from 10 s (16 atoms, 4×4×4 k-mesh) to 34 s (64 atoms, 16 k-points) on 16 vCPUs (AMD EPYC), summing to 14 min.", "Our DFT code, r²SCAN DFPT permittivity and Born charges with their ground state (16 atoms, 3×3×3 k-mesh, further k-points of its own for the field's response): 43 s on 4 vCPUs (Intel Xeon Platinum 8259CL).", "phonopy, phonon spectrum and thermal properties from given force constants (16 atoms): 4 s on 4 vCPUs (AMD EPYC).", "phonopy, phonon density of states from given force constants (16 atoms): 3 s on 4 vCPUs (AMD EPYC).", "Together these used 3.7 vCPU-hours."]}}